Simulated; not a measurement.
{"step": "TiI4* + AlCl2* → AlCl2I* + TiI3*", "face": "γ-TiAl(110)", "about": "Part of a network of reactions for the thermal atomic layer deposition of TiAl on itself. The slab was cut from the crystal at rev-vdW-DF2's lattice (a = 2.808, c = 4.064 Å), and is 8.4 Å thick, with its lowest 57% of atoms held and Al outermost. Its indices are those of the usual four-atom cell, whose a is √2 times that one. In rev-vdW-DF2 it had the lowest surface energy, by only 1 to 3%, of 8 endings of 5 low-index faces that aren't polar, each in its smallest cell, at chemical potentials midway between those of the film's equilibria with its two neighbouring solids. In rev-vdW-DF2's tests of this slab with Cl, CO and an adatom, a finer k-mesh than the energies' moved an energy of adsorption by up to 0.02 eV (1.3%), a wider cell (where the site was the same) by 0.02 eV (1.4%), and more held layers by 0.09 eV (6.0%), where the percentages are of those energies' mean size. The film is taken to be this form of the crystal, though it may grow in another, or be amorphous. The clean slab has no moment in rev-vdW-DF2, but r²SCAN+rVV10 has a magnetic state that is 5 meV an atom lower, which isn't used.", "method": "Plane-wave PAW DFT in our DFT code. rev-vdW-DF2 made the structures and vibrations, from starts that learned potentials proposed, and r²SCAN+rVV10, optB88-vdW and RPBE are single points on those structures. optB88-vdW is close kin to rev-vdW-DF2, so their agreement shows little, and RPBE has no dispersion, so it binds large fragments too weakly. A star marks what is adsorbed. Each fragment is alone in its cell on a clean face, where a film that grows is crowded and rough. Energies are electronic, with no zero-point energy unless they say so. The slab is Al48Ti36, with its lowest 48 atoms held, in a cell of 1.37 nm² by 27.5 Å, with a dipole correction. Its k-mesh is 2×2 shifted for structures and 3×3 for energies, which are extrapolated from a Gaussian smearing of 0.2 eV. Each energy had a search for lower electronic states. rev-vdW-DF2's also tested for a magnet, and the other methods have spin only where it found one. Wavenumbers are with the slab held still, so by the reduced mass the stretch of a bond to one of its atoms is too low, by up to about half where that atom is much the lighter. Reactants and products are each at their lowest found, and apart, from runs that aren't among those timed here. For a metal complex that any cycle doses, a whole silane, H2, O2, O3 and N2O, that is only among the forms in which it lands from the gas. Atoms count as bonded within 1.22 times the sum of their covalent radii plus 0.1 Å, and hollows of different stacking aren't told apart.", "search": "The learned potential PET-MAD began 18 scans and 40 guesses with the bonds half made, and refined the lowest. DFT tried 1 of the lowest paths, and a lower one may exist. Moves between sites and conformers are taken to be faster than the step. One calculator jumped between all these structures, which is the likely cause of any warning on its trajectory's energy.", "known_errors": ["Against 15 barriers of small molecules on Ru, Rh, Ir and NiAl, derived from measurements (three are those of functionals that match molecular beams, one of them RPBE), the mean absolute error was 0.41 eV (46% of the mean size) in rev-vdW-DF2, 0.50 (55%) in r²SCAN+rVV10, 0.35 (39%) in optB88-vdW and 0.16 (18%) in RPBE. On average rev-vdW-DF2 put the 7 from the gas 0.56 eV (77%) too low, the 5 splittings on the surface 0.29 eV (31%) too low and the 3 recombinations 0.28 eV (22%) too high. In rev-vdW-DF2, 29 differences between them of over 0.2 eV (0.87 on average) were 58% off, and 86% had the right sign. So rev-vdW-DF2 missed our pass mark (0.2 eV and 25%, with differences under 50% off and 85% right in sign). RPBE met it. Trends between faces are barely tested. No measured case had a halogen, a precursor or a large ligand, or was on Mo or a silicide.", "In all 26 whole reactions that were checked against tabulated enthalpies (of metal halides, carbonyls and RuO₄), all four methods put the way from the gaseous precursor to the film too far uphill, by a mean 1.6 to 1.9 eV a molecule (47% to 57% of the mean size). Their spread doesn't show this error, and how it's shared among the steps is unknown.", "A random 162 steps were searched again on PET-MAD alone, about three times as hard and from another seed. In rev-vdW-DF2 its top was over 0.1 eV lower (about 14% of a typical barrier) in 24, and that much higher in 11. Only 10 of the lower ones were converged saddles that lead to the products, and those were at most 0.5 eV lower.", "As a test of the program alone, VASP made r²SCAN+rVV10 single points on the same structures for 1099 steps of smaller fragments without spin. Its barriers differed from our DFT code's by a mean 0.004 eV (0.6% of their mean size), and by at most 0.03."], "outcome": "The top is a saddle that was converged on DFT's forces, with a negative curvature along its mode. DFT relaxations from its two sides gave the structures before and after it. Those could stop at 0.05 eV/Å, so either may be a shelf and no true minimum. It's the highest point of a path of several stages, not all of which DFT followed. The reactants are still whole on both sides of this saddle, so it only changes how they're bound. ", "top_above_the_reactants_eV": {"rev-vdW-DF2": 0.07, "r²SCAN+rVV10": 0.05, "optB88-vdW": 0.09, "RPBE": 0.28, "range": "0.23 eV, 188% of their mean size (0.04 eV without RPBE)"}, "reaction_energy_eV": {"rev-vdW-DF2": -1.51, "r²SCAN+rVV10": -1.67, "optB88-vdW": -1.37, "RPBE": -1.05, "range": "0.62 eV, 44% of their mean size (0.30 eV without RPBE)", "signs": "agree"}, "rates": {"about": "By transition-state theory, at kT/h over the highest in free energy of the top and the two sides, with no tunnelling, diffusion or count of equivalent paths. Where two fragments meet, a constant is per site, and is to be multiplied by both coverages. The adsorbate's atoms vibrate harmonically on a rigid slab, with imaginary modes and those under 50 cm⁻¹ raised to that, which understates the entropy of what is loosely bound.", "°C": [200, 300, 400], "forward": {"rev-vdW-DF2_zero_point_change_to_the_top_eV": -0.01, "rev-vdW-DF2_prefactor_over_the_top_at_300_°C_per_s": "7.6e+11", "log10_rate_constant_per_s": {"rev-vdW-DF2": [11.2, 11.3, 11.4], "r²SCAN+rVV10": [11.4, 11.5, 11.6], "optB88-vdW": [11.0, 11.2, 11.3], "RPBE": [9.0, 9.5, 9.8], "range": [2.4, 2.0, 1.8], "range_without_RPBE": [0.4, 0.3, 0.3]}}, "backward": {"rev-vdW-DF2_zero_point_change_to_the_top_eV": -0.01, "rev-vdW-DF2_prefactor_over_the_top_at_300_°C_per_s": "6.8e+12", "log10_rate_constant_per_s": {"rev-vdW-DF2": [-3.9, -1.0, 1.1], "r²SCAN+rVV10": [-5.4, -2.2, 0.0], "optB88-vdW": [-2.6, 0.1, 2.0], "RPBE": [-1.3, 1.2, 2.9], "range": [4.1, 3.4, 2.9], "range_without_RPBE": [2.8, 2.3, 2.0]}}}, "in_rev-vdW-DF2": {"apart": {"TiI4*": "I to 1 Al (×3)", "AlCl2*": "Al to 4 Al and 1 Ti; Cl to 1 Al (×2)", "AlCl2I*": "Al to 4 Al and 1 Ti; Cl to 1 Al (×2); I to 1 Al", "TiI3*": "Ti to 4 Al and 1 Ti; I to 1 Al (×3)"}, "along_the_path": {"before": {"eV_against_the_top_on_the_structures_mesh": -0.11, "parting_Ti1–I3_Å": 2.63, "forming_I3–Al6_Å": 5.03, "bonded": "I to 1 Al (×3); Al to 4 Al and 1 Ti; Cl to 1 Al (×2)"}, "top": {"eV_against_the_top_on_the_structures_mesh": 0.0, "parting_Ti1–I3_Å": 2.73, "forming_I3–Al6_Å": 4.42, "bonded": "I to 1 Al (×3); Al to 4 Al and 1 Ti; Cl to 1 Al (×2)"}, "after": {"eV_against_the_top_on_the_structures_mesh": -1.63, "parting_Ti1–I3_Å": 2.89, "forming_I3–Al6_Å": 4.55, "bonded": "Ti to 4 Al and 1 Ti; I to 1 Al (×4); Al to 4 Al and 1 Ti; Cl to 1 Al (×2)"}}, "at_the_top": {"bonds_to_the_slab_Å": {"I3–Al(s)": [2.81], "I4–Al(s)": [2.76], "I5–Al(s)": [2.85], "Al6–Ti(s)": [2.58], "Al6–Al(s)": [2.83, 2.84, 2.84, 2.87], "Cl7–Al(s)": [2.69], "Cl8–Al(s)": [2.66]}, "own_bonds_Å": {"Ti1–I2": 2.61, "Ti1–I3": 2.73, "Ti1–I4": 2.75, "Ti1–I5": 2.68, "Al6–Cl7": 2.23, "Al6–Cl8": 2.24}, "bader_charge_e": -1.63, "bader_charges_e": {"Ti1": 1.39, "I2": -0.44, "I3": -0.61, "I4": -0.64, "I5": -0.58, "Al6": 0.93, "Cl7": -0.84, "Cl8": -0.85}, "work_function_eV": {"clean": 4.29, "with_it": 4.96}, "d_band_centre_of_the_bonded_atoms_when_clean_eV": 1.13, "moment_of_the_cell_μB": 0.82, "largest_move_of_a_slab_atom_Å": 0.14, "wavenumbers_cm-1": "21i 13 14 18 21 34 36 49 51 58 61 76 88 97 106 118 119 169 189 218 229 235 395 412", "structure_Å": "Ti1 0.00 0.00 2.98; I2 0.18 -0.20 5.58; I3 -1.44 -2.31 2.83; I4 2.56 0.99 2.86; I5 -1.86 1.92 2.88; Al6 -3.61 -5.83 1.27; Cl7 -2.21 -6.92 2.63; Cl8 -5.01 -4.70 2.61; Al(s) -1.57 -1.59 0.11; Al(s) 2.47 1.25 0.12; Al(s) -1.58 1.23 0.13; Ti(s) -3.61 -5.79 -1.30; Al(s) -1.45 -7.21 0.07; Al(s) -5.73 -7.19 -0.04; Al(s) -1.50 -4.42 -0.07; Al(s) -5.73 -4.37 0.07"}}, "notes": ["TiI4* is taken as it lands from the gas, with no full bond from its Ti to the slab. A form with one may be much lower, and may be the one in which it lands on another face."], "doubts": ["Some of these results are doubtful; see the notes after them."], "notes_on_the_results": {"doubts": ["TiI4* has a moment, but r²SCAN+rVV10 would make the whole slab a magnet. So that method ran without spin, and its energy includes rev-vdW-DF2's change with spin, of -0.06 eV.", "TiI4* has a moment in RPBE that differs from rev-vdW-DF2's by over 2 μB, so that energy may include the slab's own magnetism.", "The top has a moment, but r²SCAN+rVV10 would make the whole slab a magnet. So that method ran without spin, and its energy includes rev-vdW-DF2's change with spin, of -0.08 eV.", "The top has a moment in RPBE that differs from rev-vdW-DF2's by over 2 μB, so that energy may include the slab's own magnetism."]}, "run_times": ["a search for a fragment's poses with the learned potential PET-MAD (89 atoms): 401 s on 16 vCPUs (AMD EPYC).", "a search for a step's saddles with the learned potential PET-MAD (92 atoms): 744 s on 16 vCPUs (Intel Xeon).", "rev-vdW-DF2 search for a saddle and its ends in our DFT code, with the learned potential PET-MAD choosing the steps (92 atoms): 8,595 s on 16 vCPUs (Intel Xeon).", "rev-vdW-DF2 relaxation of a slab in our DFT code (84 atoms): 24 s on 16 vCPUs (AMD EPYC).", "rev-vdW-DF2 single point on a slab in our DFT code, with a search for lower electronic states, 4 runs (84 to 92 atoms): 22 to 794 s each on 16 vCPUs (AMD EPYC, Intel Xeon).", "r²SCAN+rVV10 single point on a slab in our DFT code, with a search for lower electronic states, 2 runs (84 to 92 atoms): 122 to 147 s each on 16 vCPUs (AMD EPYC).", "optB88-vdW single point on a slab in our DFT code, with a search for lower electronic states, 2 runs (84 to 92 atoms): 37 to 726 s each on 16 vCPUs (AMD EPYC, Intel Xeon).", "RPBE single point on a slab in our DFT code, with a search for lower electronic states, 2 runs (84 to 92 atoms): 27 to 1,881 s each on 16 vCPUs (AMD EPYC, Intel Xeon).", "rev-vdW-DF2 force constants of an adsorbate by finite differences in our DFT code, 2 runs (92 atoms): 735 to 1,392 s each on 16 vCPUs (AMD EPYC, Intel Xeon)."]}